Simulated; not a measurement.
{"formula": "ZrRhIrCu", "space_group": "Pmmm", "property": "relaxed structure and formation energy", "method": {"name": "r²SCAN", "program": "dft", "known_error": "On alloys and other crystals with few anions or none in our tests, it missed measured formation enthalpies by 0.05 eV per atom and volumes by 1.5% on average. Its competing phases and elements may have used any of our builds. Put on one zero, their energies agreed within 0.13 meV per atom in nine of ten, but about one magnetic run in fifty ended in another state."}, "notes": ["A learned potential took the relaxation's first steps, and DFT finished it. No distortion of lower symmetry was looked for, except any that an order of spins or orbitals brings, so the crystal may be unstable against one.", "The values with spin–orbit coupling rest on a further run, with no atom moved. All the others leave it out.", "The hull is built from a list of measured and predicted phases of these elements, in the same method. Most of those were relaxed by a learned potential and then loosely by DFT, which in a few left the potential's cell as it was.", "In our tests the cohesive energies of 22 transition metals missed by 0.4 eV per atom on average, and a compound carries its elements' errors in proportion.", "The states at the Fermi level are averaged over about 0.1 eV.", "The formation energy is relative to ω-Zr (lower in r²SCAN than its usual form), fcc Rh, fcc Ir and fcc Cu.", "Our list of phases has no other structure of this formula, so none was compared."], "values": {"formation_energy_eV_per_atom": -0.621, "energy_above_hull_meV_per_atom": 27, "cohesive_energy_eV_per_atom": 6.16, "band_gap_eV": 0.0, "states_at_fermi_level_per_eV_per_atom": 0.83, "unenhanced_sommerfeld_coefficient_mJ_per_K2_per_mol_of_atoms": 1.97, "density_g_per_cm3": 12.54, "volume_Å3_per_atom": 14.9, "magnetic_order": "none", "formation_energy_with_spin_orbit_eV_per_atom": -0.614, "band_gap_with_spin_orbit_eV": 0.0, "states_at_fermi_level_with_spin_orbit_per_eV_per_atom": 0.86, "dimensions_of_bonding": 3, "is_polar": false, "nearest_neighbours_Å": {"Ir–Cu": 2.72, "Zr–Rh": 2.72}, "neighbours": {"Zr": "4 Rh at 2.72 Å, 4 Ir at 2.74 Å and 4 Cu at 2.83 Å [cuboctahedron]", "Rh": "4 Zr at 2.72 Å, 4 Cu at 2.74 Å and 4 Ir at 2.83 Å [cuboctahedron]", "Ir": "4 Cu at 2.72 Å, 4 Zr at 2.74 Å and 4 Rh at 2.83 Å [cuboctahedron]", "Cu": "4 Ir at 2.72 Å, 4 Rh at 2.74 Å and 4 Zr at 2.83 Å [cuboctahedron]"}, "shortest_distances_of_other_pairs_Å": {"Zr–Zr": 3.71, "Rh–Rh": 3.71, "Ir–Ir": 3.71, "Cu–Cu": 3.71}, "lowest_mixture_of_other_formulas": [{"formula": "ZrRh2Cu", "space_group": "P4/mmm", "share_of_atoms": 0.5, "formation_energy_eV_per_atom": -0.65, "structure_is_from": "Alexandria"}, {"formula": "ZrIr2", "space_group": "I4_1/amd", "share_of_atoms": 0.375, "formation_energy_eV_per_atom": -0.863, "structure_is_from": "Alexandria"}, {"formula": "Cu", "share_of_atoms": 0.125}], "energy_above_that_mixture_meV_per_atom": 27}, "structure": {"cell": {"a": 3.708, "b": 3.992, "c": 4.026}, "sites": [["Zr", "1a", 0, 0, 0], ["Rh", "1f", 0.5, 0.5, 0], ["Ir", "1d", 0.5, 0, 0.5], ["Cu", "1g", 0, 0.5, 0.5]], "relaxed_in": "r²SCAN", "before_relaxation": {"source": "a calculated one from the Alexandria database", "space_group": "Pmmm", "cell": {"a": 3.763, "b": 4.029, "c": 4.052}, "sites": [["Zr", "1a", 0, 0, 0], ["Rh", "1f", 0.5, 0.5, 0], ["Ir", "1d", 0.5, 0, 0.5], ["Cu", "1g", 0, 0.5, 0.5]]}}, "notes_on_the_results": {"notes": ["No lower state came from starting with parallel or opposed spins."]}, "run_times": {"relaxation_and_ground_state": ["The learned potential PET-MAD, first guess at the structure, which DFT may not use (4 atoms): 16 s on 4 vCPUs (AMD EPYC).", "r²SCAN single point, 16 runs: from 7 s (4 atoms, 160 k-points, spin-polarised) to 29 s (8 atoms, 280 k-points, spin-polarised, light settings) on 4 vCPUs, summing to 3.8 min.", "r²SCAN relaxation (4 atoms, 640 k-points, 6 steps): 13 s on 4 vCPUs (AMD EPYC).", "r²SCAN relaxation (4 atoms, 3,432 k-points, 5 steps): 16 s on 16 vCPUs (AMD EPYC).", "r²SCAN single point with band energies (4 atoms, 686 k-points, bands at 564 k-points): 14 s on 4 vCPUs (AMD EPYC).", "r²SCAN single point with density of states (4 atoms, 2,304 k-points): 21 s on 4 vCPUs (AMD EPYC).", "r²SCAN+SOC single point with density of states (4 atoms, 2,304 k-points): 22 s on 16 vCPUs (AMD EPYC).", "Together these used 30 vCPU-minutes."]}}